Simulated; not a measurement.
{"material": "Fd-3m HfMo₂(100) on Pbam Ru₅Si₃(010)", "family": "joints between two conductors", "design": {"substrate": "Ru5Si3", "film": "HfMo2", "fit": 1}, "method": "One abrupt interface between two stoichiometric slabs in vacuum, at 0 K, with the film strained to the substrate. Indices are on the axes of each space group's standard setting. Each crystal was relaxed beforehand in r²SCAN+rVV10 in VASP. The learned potential PET-MAD ranked its faces and endings, and with D3 chose the arrangement, and but for magnetic metals and some other magnets set the film's thinning and inner displacements and each slab's far face, which DFT holds as they are. r²SCAN+rVV10 in our DFT code (PAW, 480 eV, dipole correction) relaxed up to 6 Å on each side of the interface, and the same atoms of each slab alone, for up to three pairs of endings. The values are those of the pair with the highest work of separation less the cost of its two cuts, which is the potential's less what the bare slabs gain in DFT.", "check_against_measurements": {"summary": "The works were compared with published values for 30 pairs. The 6 pairs of solid elements, whose values rest on estimated surface energies, were 0.27 J/m² off (root mean square), but the 24 of a metal on a carbide, nitride or boride, mostly measured as liquid drops and then raised by 28% (the median by which the solid metals' calculated surface energies exceed their liquids' measured surface tensions), were 1.3 J/m² too high on average, and their differences hardly beat predicting none (1.15 against 1.26 J/m²). The work functions of 41 faces, nearly all of elements, were 0.31 eV off, and 0.11 eV too low on average. Works between other compounds, and the distance, are unchecked. About a fifth of the library was added after this comparison: most of its magnets, ordered alloys and semimetals, every crystal of over 24 atoms, and those with Pr, Nd or a noble gas.", "properties": {"work of separation": {"bar": "missed, with an error in a change of 1.18 J/m², against a bar of 0.45 and 1.44 for predicting no change", "least_change_taken_as_resolved": "1.45 J/m²"}, "contact potential": {"bar": "missed, with an error in a change of 0.41 eV, against a bar of 0.30 and 0.82 for predicting no change", "least_change_taken_as_resolved": "0.45 eV"}}}, "warnings": ["Nothing tests how far the two crystals would react in time, or whether this interface could be grown. Other faces, endings or oxygen contents can give very different values."], "caution": "Some of these results are doubtful; see the notes after them.", "substrate": {"formula": "Ru5Si3", "space_group": "Pbam", "lattice_lengths_A": [5.232, 9.775, 4.016], "face": "(010)", "cells_in_the_ending": 1, "outer_planes_before_relaxing": "RuSi, Ru at 1.2 Å, Ru at 1.6 Å, RuSi at 2.6 Å", "on_the_relaxed_bare_face": "each element's outermost atom lies at a depth of 0.0 Å for Ru and 0.1 Å for Si", "bare_work_function_eV": 4.7}, "film": {"formula": "HfMo2", "space_group": "Fd-3m", "lattice_lengths_A": [7.535, 7.535, 7.535], "face": "(100)", "cells_in_the_ending": 1, "outer_planes_before_relaxing": "Hf, Mo₂ at 0.9 Å, Hf at 1.9 Å, Mo₂ at 2.8 Å", "on_the_relaxed_bare_face": "each element's outermost atom lies at a depth of 0.0 Å for Hf and 0.7 Å for Mo", "note": "The lattice lengths are the unstrained crystal's, and the bare levels the strained film's.", "bare_work_function_eV": 3.75}, "fit": "3 cells of HfMo₂(100) on 4 of Ru₅Si₃(010), with [011] along [100], in 84.0 Å² and 159 atoms; the film is strained by +0.5% and −1.8% in the plane and +0.7% along its normal", "values": {"work_of_separation_J_per_m2": 5.27, "shortest_distance_across_A": 2.46, "contact_potential_eV": -0.95}, "standard_errors": {}, "definitions": {"work_of_separation_J_per_m2": "The energy to part the interface into two relaxed slabs, with the film still strained.", "shortest_distance_across_A": "The shortest distance between an atom of the substrate and one of the film.", "contact_potential_eV": "The film's work function less the substrate's, on the bare faces that join."}, "search": ["the learned potential PET-MAD, with D3's dispersion, relaxed 96 placings of 9 pairs of endings, and has a work of separation of 5.45 J/m² for this one", "Ru₅Si₃ ends, before relaxing and in one cell of its face, in RuSi, Ru at 1.2 Å, Ru at 1.6 Å, RuSi at 2.6 Å", "HfMo₂ ends, before relaxing and in one cell of its face, in Hf, Mo₂ at 0.9 Å, Hf at 1.9 Å, Mo₂ at 2.8 Å"], "other_endings": ["in the same DFT with Ru₅Si₃ ending in RuSi, RuSi at 1.2 Å, Ru at 2.2 Å, Ru at 2.7 Å, which ranks 0.25 J/m² behind: contact potential −0.84 eV and work of separation 5.02 J/m², with a bare work function of 4.59 eV for Ru₅Si₃ and Hf–Ru nearest across (its joined cell's furthest atom, of Ru, moved 1.22 Å; less sure, for a rearranged joined cell)", "in the same DFT with HfMo₂ ending in Mo₂, Hf at 0.9 Å, Mo₂ at 1.9 Å, Hf at 2.8 Å, which ranks 0.61 J/m² behind: contact potential −1.01 eV and work of separation 4.65 J/m², with a bare work function of 3.69 eV for HfMo₂ and Mo–Si nearest across (its joined cell's furthest atom, of Ru, moved 1.73 Å; less sure, for a rearranged joined cell and the start of a reaction or of mixing)"], "bonding": "shortest distance across 2.46 Å (Hf–Ru, the film's atom first); contacts within 1.17 times their covalent radii and 0.7 Å of both atoms' shortest: Hf–Ru 20.2 per nm² at 2.46–3.16 Å, Mo–Ru 16.7 per nm² at 2.54–3.19 Å, Mo–Si 9.5 per nm² at 2.54–2.92 Å, Hf–Si 7.1 per nm² at 2.75–3.22 Å", "structure": {"cell_A": [[0.0, 5.232, 0.0], [-16.065, 0.0, 0.0], [0.0, 0.0, 40.32]], "symbols": "Ru Si Ru Si Ru Ru Si Ru Ru Si Ru Si Ru Ru Si Ru Ru Si Ru Si Ru Ru Si Ru Ru Si Ru Si Ru Ru Si Ru Ru Si Ru Si Ru Ru Si Ru Ru Si Ru Si Ru Ru Si Ru Ru Si Ru Si Ru Ru Si Ru Ru Si Ru Si Ru Ru Si Ru Ru Si Ru Si Ru Ru Si Ru Ru Si Ru Si Ru Ru Si Ru Ru Si Ru Si Ru Ru Si Ru Ru Si Ru Si Ru Ru Si Ru Mo Mo Hf Mo Mo Hf Mo Mo Hf Mo Mo Hf Mo Mo Hf Mo Mo Hf Mo Mo Hf Mo Mo Hf Mo Mo Hf Mo Mo Hf Mo Mo Hf Mo Mo Hf Mo Mo Hf Mo Mo Hf Mo Mo Hf Mo Mo Hf Mo Mo Hf Mo Mo Hf Mo Mo Hf Mo Mo Hf Mo Mo Hf", "substrate_atoms": 96, "positions_from_the_learned_potential_A": [[-12.05, 2.48, 6.99], [-12.05, 5.19, 6.9], [-10.04, 4.42, 7.83], [-10.04, 2.0, 8.24], [-12.05, 0.78, 9.12], [-12.05, 3.41, 9.53], [-10.04, 4.58, 10.31], [-10.04, 1.75, 10.68], [-12.05, 5.22, 11.74], [-12.05, 2.62, 11.75], [-10.04, 3.48, 12.8], [-10.04, 0.68, 13.06], [-12.05, 1.79, 13.95], [-12.05, 4.41, 14.39], [-10.03, 3.29, 15.17], [-10.04, 0.95, 15.45], [-12.11, 2.59, 16.53], [-12.17, 5.17, 16.56], [-10.0, 4.42, 17.31], [-10.04, 2.0, 17.78], [-11.92, 0.82, 18.71], [-11.65, 3.46, 19.04], [-10.06, 4.91, 19.93], [-8.68, 1.14, 21.31], [-8.03, 2.48, 6.99], [-8.03, 5.19, 6.9], [-6.02, 4.42, 7.83], [-6.02, 2.0, 8.24], [-8.03, 0.78, 9.12], [-8.03, 3.41, 9.53], [-6.02, 4.58, 10.31], [-6.02, 1.75, 10.68], [-8.03, 5.22, 11.74], [-8.03, 2.62, 11.75], [-6.02, 3.48, 12.8], [-6.02, 0.68, 13.06], [-8.03, 1.79, 13.95], [-8.03, 4.41, 14.39], [-5.99, 3.23, 15.23], [-5.92, 0.79, 15.6], [-7.97, 2.56, 16.57], [-7.87, 5.19, 16.56], [-6.09, 4.24, 17.97], [-6.03, 1.83, 17.81], [-8.18, 0.71, 18.76], [-8.58, 3.25, 19.28], [-6.49, 5.02, 20.2], [-6.4, 2.28, 20.2], [-4.01, 2.48, 6.99], [-4.02, 5.19, 6.9], [-2.01, 4.42, 7.83], [-2.01, 2.0, 8.24], [-4.02, 0.78, 9.12], [-4.02, 3.41, 9.53], [-2.01, 4.58, 10.31], [-2.01, 1.75, 10.68], [-4.02, 5.22, 11.74], [-4.02, 2.62, 11.75], [-2.01, 3.48, 12.8], [-2.01, 0.68, 13.06], [-4.02, 1.79, 13.95], [-4.02, 4.41, 14.39], [-2.02, 3.21, 15.22], [-2.02, 0.77, 15.67], [-3.99, 2.66, 16.62], [-4.0, 5.06, 16.75], [-2.0, 4.32, 18.11], [-2.01, 1.87, 17.89], [-4.09, 0.96, 18.89], [-4.16, 3.74, 19.9], [-1.98, 5.14, 20.35], [-1.99, 2.33, 20.34], [-16.06, 2.48, 6.99], [-16.06, 5.19, 6.9], [-14.05, 4.42, 7.83], [-14.05, 2.0, 8.24], [-16.06, 0.78, 9.12], [-0.0, 3.41, 9.53], [-14.06, 4.58, 10.31], [-14.06, 1.75, 10.68], [-0.0, 5.22, 11.74], [-16.06, 2.62, 11.75], [-14.06, 3.48, 12.8], [-14.06, 0.68, 13.06], [0.0, 1.79, 13.95], [0.0, 4.41, 14.39], [-14.09, 3.24, 15.22], [-14.14, 0.79, 15.58], [-0.04, 2.66, 16.59], [-0.05, 5.1, 16.72], [-14.03, 4.27, 17.9], [-14.05, 1.85, 17.76], [-15.98, 0.99, 18.87], [-15.91, 3.78, 19.87], [-13.6, 5.1, 20.11], [-13.71, 2.37, 20.13], [-11.48, 1.22, 33.42], [-8.42, 1.22, 33.42], [-12.63, 3.84, 32.52], [-9.95, 5.14, 31.67], [-9.95, 2.53, 31.67], [-12.63, 1.22, 30.69], [-8.61, 3.83, 29.77], [-11.29, 3.84, 29.77], [-9.95, 1.22, 28.83], [-12.63, 2.53, 27.89], [-12.63, 5.14, 27.89], [-9.95, 3.83, 26.94], [-11.25, 1.26, 25.9], [-8.64, 1.21, 25.92], [-12.6, 3.88, 25.03], [-9.94, 0.0, 23.89], [-9.92, 2.64, 23.86], [-12.84, 1.3, 23.22], [-8.34, 3.82, 21.96], [-11.59, 4.41, 22.05], [-10.96, 2.02, 21.02], [-6.13, 1.22, 33.42], [-3.06, 1.22, 33.42], [-7.27, 3.84, 32.52], [-4.59, 5.14, 31.67], [-4.6, 2.53, 31.67], [-7.27, 1.22, 30.69], [-3.26, 3.83, 29.77], [-5.93, 3.84, 29.77], [-4.6, 1.22, 28.83], [-7.27, 2.53, 27.89], [-7.27, 5.14, 27.89], [-4.6, 3.83, 26.94], [-5.97, 1.21, 26.03], [-3.26, 1.2, 26.06], [-7.29, 3.83, 25.03], [-4.56, 5.11, 24.21], [-4.54, 2.48, 24.22], [-7.07, 1.2, 23.22], [-3.16, 3.77, 22.33], [-5.79, 3.77, 22.3], [-4.37, 1.12, 21.49], [-0.77, 1.22, 33.42], [-13.77, 1.22, 33.42], [-1.92, 3.84, 32.52], [-15.3, 5.14, 31.67], [-15.31, 2.53, 31.67], [-1.92, 1.22, 30.69], [-13.97, 3.83, 29.77], [-0.58, 3.84, 29.77], [-15.31, 1.22, 28.83], [-1.92, 2.53, 27.89], [-1.92, 5.14, 27.89], [-15.31, 3.83, 26.94], [-0.57, 1.2, 26.05], [-13.92, 1.23, 26.02], [-1.91, 3.81, 25.14], [-15.33, 5.14, 24.19], [-15.35, 2.52, 24.21], [-1.93, 1.17, 23.3], [-14.13, 3.83, 22.23], [-0.71, 3.79, 22.32], [-15.61, 1.16, 21.49]], "relaxed_positions_A": [[-12.05, 2.48, 6.99], [-12.05, 5.19, 6.9], [-10.04, 4.42, 7.83], [-10.04, 2.0, 8.24], [-12.05, 0.78, 9.12], [-12.05, 3.41, 9.53], [-10.04, 4.58, 10.31], [-10.04, 1.75, 10.68], [-12.05, 5.22, 11.74], [-12.05, 2.62, 11.75], [-10.04, 3.48, 12.8], [-10.04, 0.68, 13.06], [-12.05, 1.79, 13.95], [-12.05, 4.41, 14.39], [-10.04, 3.26, 15.17], [-10.04, 0.91, 15.48], [-12.11, 2.59, 16.54], [-12.17, 5.2, 16.57], [-10.01, 4.41, 17.33], [-10.04, 1.99, 17.77], [-11.91, 0.83, 18.76], [-11.66, 3.48, 19.06], [-10.06, 4.92, 19.97], [-8.7, 1.13, 21.37], [-8.03, 2.48, 6.99], [-8.03, 5.19, 6.9], [-6.02, 4.42, 7.83], [-6.02, 2.0, 8.24], [-8.03, 0.78, 9.12], [-8.03, 3.41, 9.53], [-6.02, 4.58, 10.31], [-6.02, 1.75, 10.68], [-8.03, 5.22, 11.74], [-8.03, 2.62, 11.75], [-6.02, 3.48, 12.8], [-6.02, 0.68, 13.06], [-8.03, 1.79, 13.95], [-8.03, 4.41, 14.39], [-6.0, 3.23, 15.22], [-5.93, 0.8, 15.6], [-7.98, 2.56, 16.59], [-7.86, 5.18, 16.58], [-6.04, 4.27, 17.94], [-6.02, 1.86, 17.82], [-8.18, 0.69, 18.79], [-8.65, 3.22, 19.34], [-6.48, 5.03, 20.18], [-6.42, 2.29, 20.23], [-4.01, 2.48, 6.99], [-4.02, 5.19, 6.9], [-2.01, 4.42, 7.83], [-2.01, 2.0, 8.24], [-4.02, 0.78, 9.12], [-4.02, 3.41, 9.53], [-2.01, 4.58, 10.31], [-2.01, 1.75, 10.68], [-4.02, 5.22, 11.74], [-4.02, 2.62, 11.75], [-2.01, 3.48, 12.8], [-2.01, 0.68, 13.06], [-4.02, 1.79, 13.95], [-4.02, 4.41, 14.39], [-2.01, 3.18, 15.17], [-2.02, 0.76, 15.69], [-3.98, 2.64, 16.59], [-3.99, 5.06, 16.76], [-2.0, 4.36, 18.12], [-2.01, 1.91, 17.92], [-4.07, 0.99, 18.92], [-4.2, 3.76, 20.03], [-1.98, 5.21, 20.36], [-1.99, 2.37, 20.4], [-16.06, 2.48, 6.99], [-16.06, 5.19, 6.9], [-14.05, 4.42, 7.83], [-14.05, 2.0, 8.24], [-16.06, 0.78, 9.12], [-0.0, 3.41, 9.53], [-14.06, 4.58, 10.31], [-14.06, 1.75, 10.68], [-0.0, 5.22, 11.74], [-16.06, 2.62, 11.75], [-14.06, 3.48, 12.8], [-14.06, 0.68, 13.06], [0.0, 1.79, 13.95], [0.0, 4.41, 14.39], [-14.09, 3.23, 15.21], [-14.14, 0.79, 15.59], [-0.04, 2.65, 16.58], [-0.06, 5.09, 16.74], [-14.04, 4.3, 17.88], [-14.07, 1.87, 17.76], [-16.0, 1.02, 18.9], [-15.89, 3.82, 19.99], [-13.61, 5.12, 20.1], [-13.71, 2.39, 20.14], [-11.45, 1.27, 33.51], [-8.38, 1.27, 33.51], [-12.59, 3.89, 32.61], [-9.91, 5.18, 31.76], [-9.92, 2.58, 31.76], [-12.59, 1.27, 30.77], [-8.58, 3.88, 29.86], [-11.25, 3.88, 29.86], [-9.92, 1.27, 28.92], [-12.59, 2.57, 27.97], [-12.6, 5.19, 27.97], [-9.92, 3.88, 27.02], [-11.22, 1.3, 25.99], [-8.61, 1.27, 26.0], [-12.58, 3.92, 25.11], [-9.93, 0.03, 23.96], [-9.88, 2.69, 23.93], [-12.8, 1.33, 23.28], [-8.32, 3.82, 22.04], [-11.56, 4.47, 22.09], [-10.94, 2.09, 21.05], [-6.09, 1.27, 33.51], [-3.03, 1.27, 33.51], [-7.24, 3.89, 32.61], [-4.56, 5.18, 31.76], [-4.56, 2.58, 31.76], [-7.24, 1.27, 30.77], [-3.22, 3.88, 29.86], [-5.9, 3.88, 29.86], [-4.56, 1.27, 28.92], [-7.24, 2.57, 27.97], [-7.24, 5.19, 27.97], [-4.56, 3.88, 27.02], [-5.94, 1.25, 26.1], [-3.23, 1.24, 26.13], [-7.28, 3.88, 25.09], [-4.54, 5.15, 24.27], [-4.53, 2.54, 24.29], [-7.08, 1.26, 23.27], [-3.15, 3.8, 22.39], [-5.8, 3.81, 22.33], [-4.38, 1.16, 21.52], [-0.74, 1.27, 33.51], [-13.74, 1.27, 33.51], [-1.88, 3.89, 32.61], [-15.27, 5.18, 31.76], [-15.27, 2.58, 31.76], [-1.88, 1.27, 30.77], [-13.93, 3.88, 29.86], [-0.55, 3.88, 29.86], [-15.27, 1.27, 28.92], [-1.88, 2.57, 27.97], [-1.89, 5.19, 27.97], [-15.27, 3.88, 27.02], [-0.54, 1.24, 26.12], [-13.9, 1.27, 26.1], [-1.89, 3.85, 25.19], [-15.3, 5.17, 24.24], [-15.33, 2.57, 24.27], [-1.92, 1.21, 23.34], [-14.08, 3.87, 22.27], [-0.68, 3.8, 22.38], [-15.58, 1.19, 21.51]], "largest_force_eV_per_A": 0.071}, "notes_on_the_results": {"warnings": ["The joined cell has rearranged, moving an atom of Ru in Ru₅Si₃ by 1.8 Å and an atom of Hf in HfMo₂ by 1.3 Å, and another search could end elsewhere."]}, "run_times": ["structure search with the learned potential PET-MAD and D3 (159 atoms): 449 s on 16 vCPUs (Intel Xeon).", "r²SCAN+rVV10 relaxation of a slab in our DFT code, 7 runs (63 to 159 atoms): 117 to 1,497 s each on 16 vCPUs (AMD EPYC, Intel Xeon).", "r²SCAN+rVV10 single point of a slab in our DFT code, 7 runs (63 to 159 atoms): 42 to 615 s each on 16 vCPUs (AMD EPYC, Intel Xeon)."]}